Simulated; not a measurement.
{"series": "Loss of X from B(NMe2)2X as a radical, in the gas", "what_changes": "the ligand X", "about": "These values are gathered from the members' own records, and the series may have further members that aren't given here. A pair of members is compared in the methods that have both. The methods disagree on it if two put it in opposite orders, each by more than any stated margin, and it's otherwise too close to tell if one is within that margin. Signs are counted likewise. A percentage is null where the mean size is within the margin. Agreement between methods doesn't show that they're right.", "quantities": [{"quantity": "the reaction's enthalpy at 298 K, in kJ/mol", "methods_and_checks": ["Single points, in Gaussian bases, on PBE0-D3(BJ) structures, with shared vibrational and spin–orbit terms. CCSD(T) is in a triple-zeta basis, with MP2's correction to quadruple zeta. A member may never have been made. The check that follows covers only the members that are marked as within it. On 36 measured main-group bond enthalpies (nearly all to H, halogens or alkyls, and none of them to Ga or In), ωB97M-V is off by a mean of 10 kJ/mol (3.1%), and passes the marks that were set beforehand."], "members": [{"member": "BH(NMe2)2 (X = H)", "ωB97M-V": 449.1, "PBE0-D3(BJ)": 423.6, "r²SCAN-D4": 419.7, "ωB97M(2)": 444.8, "CCSD(T)": 442.7}, {"member": "BMe(NMe2)2 (X = Me)", "ωB97M-V": 429.2, "PBE0-D3(BJ)": 406.0, "r²SCAN-D4": 384.4, "ωB97M(2)": 425.1, "CCSD(T)": 416.7}, {"member": "BCl(NMe2)2 (X = Cl)", "ωB97M-V": 518.2, "PBE0-D3(BJ)": 499.4, "r²SCAN-D4": 493.4, "ωB97M(2)": 511.2, "CCSD(T)": 503.7}, {"member": "B(NH2)(NMe2)2 (X = NH2, amido)", "ωB97M-V": 523.5, "PBE0-D3(BJ)": 499.0, "r²SCAN-D4": 482.7, "ωB97M(2)": 518.9, "CCSD(T)": 509.2}, {"member": "B(NMe2)2(OH) (X = OH, hydroxo)", "ωB97M-V": 594.8, "PBE0-D3(BJ)": 568.5, "r²SCAN-D4": 561.4, "ωB97M(2)": 590.6, "CCSD(T)": 586.1}, {"member": "B(NMe2)2(OiPr) (X = OiPr, isopropoxo)", "ωB97M-V": 542.2, "PBE0-D3(BJ)": 510.5, "r²SCAN-D4": 499.5, "ωB97M(2)": 540.1, "CCSD(T)": 540.2}], "agreement": {"margin": 4.0, "all methods": {"on_each_member's_sign": {"agree": 6, "disagree": 0}, "on_each_pair's_order": {"agree": 14, "disagree": 1}}, "PBE0-D3(BJ) against ωB97M-V": {"on_each_member's_sign": {"agree": 6, "disagree": 0}, "on_each_pair's_order": {"agree": 14, "disagree": 0, "too_close_to_tell": 1}, "mean_difference": -25.0, "mean_absolute_difference_as_percent_of_the_mean_size": 4.9, "mean_absolute_difference_in_changes_between_members_as_percent_of_their_mean_size": 6.7}, "r²SCAN-D4 against ωB97M-V": {"on_each_member's_sign": {"agree": 6, "disagree": 0}, "on_each_pair's_order": {"agree": 14, "disagree": 1}, "mean_difference": -36.0, "mean_absolute_difference_as_percent_of_the_mean_size": 7.1, "mean_absolute_difference_in_changes_between_members_as_percent_of_their_mean_size": 13.2}, "ωB97M(2) against ωB97M-V": {"on_each_member's_sign": {"agree": 6, "disagree": 0}, "on_each_pair's_order": {"agree": 15, "disagree": 0}, "mean_difference": -4.38, "mean_absolute_difference_as_percent_of_the_mean_size": 0.9, "mean_absolute_difference_in_changes_between_members_as_percent_of_their_mean_size": 2.3}, "CCSD(T) against ωB97M-V": {"on_each_member's_sign": {"agree": 6, "disagree": 0}, "on_each_pair's_order": {"agree": 15, "disagree": 0}, "mean_difference": -9.73, "mean_absolute_difference_as_percent_of_the_mean_size": 1.9, "mean_absolute_difference_in_changes_between_members_as_percent_of_their_mean_size": 8.1}}}, {"quantity": "the length of the bond that breaks, in Å", "methods_and_checks": ["Relaxed in PBE0-D3(BJ), in the DFT code. On 33 measured gas-phase bond lengths, PBE0-D3(BJ) is off by a mean of 0.009 Å (0.5%), and passes the marks that were set beforehand."], "members": [{"member": "BH(NMe2)2 (X = H)", "PBE0-D3(BJ)": 1.202}, {"member": "BMe(NMe2)2 (X = Me)", "PBE0-D3(BJ)": 1.588}, {"member": "BCl(NMe2)2 (X = Cl)", "PBE0-D3(BJ)": 1.804}, {"member": "B(NH2)(NMe2)2 (X = NH2, amido)", "PBE0-D3(BJ)": 1.427}, {"member": "B(NMe2)2(OH) (X = OH, hydroxo)", "PBE0-D3(BJ)": 1.388}, {"member": "B(NMe2)2(OiPr) (X = OiPr, isopropoxo)", "PBE0-D3(BJ)": 1.386}]}]}